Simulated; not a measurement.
{"material": "amorphous SiO₂/largely crystalline HfO₂ with an oxide layer of 50% Tc and 50% Y, at 3.6×10¹⁴ cations/cm²", "family": "thinner and thicker dipole layers between amorphous silica and largely crystalline hafnia", "design": {"dopant": "Tc", "codopant": "Y", "share": 50, "cations": 4}, "added_cations_1e14_per_cm2": {"Tc": 1.81, "Y": 1.81}, "method": "Learned potentials made this structure. NEP89 quenched the two films, and PET-MAD relaxed them, and then, with every mass set to 25 u, melted the middle of the stack at 5000 K, held it at 3200 K for 4.5 ps, cooled it to 1400 K in 9 ps and then to 100 K, and relaxed it. r²SCAN at 500 eV (PAW, Γ point, dipole correction) then relaxed it for up to 12 steps, towards 0.12 eV/Å. Atoms tagged 0 stayed where the potentials put them, and those tagged 2 moved as one body. The undoped stacks' and crystalline oxides' values were calculated beforehand in the DFT code, with the same PAW files. A threshold shift is the vacuum step of a blank, which is the same stack with a layer of HfO₂, less this stack's. In trials with Tc alone, at eight cations a cell, no chain of bonds joined the silica to the hafnia in 8 of 11 cells. The shift of such a cell is that of two separate faces with the oxide between them, and not of a bonded gate stack. The blank's layer has as many cations as this one. What HSE06 adds to the blank is taken from a blank with eight. No cell was tested for whether bonds still join the silica to the hafnia.", "check_against_measurements": "At this dose the method failed its check. With La, Al and Y, mean shifts from the blank were 0.165 V off, where predicting no shift gives 0.166, though the three came out in the measured order. From the stack with no layer, which wasn't the check's zero, they were 0.05 V off. The measured values were interpolated or scaled from other doses, and the other elements and quantities are unchecked at this one. No measured shift was compared for Tc. Measured with Y alone, in other stacks: −0.14 V for 0.1 nm of its oxide, and −0.22 V for 0.7 nm (Zheng et al., IEEE Transactions on Electron Devices, 2022).", "limits": "There is no silicon channel, gate metal or fixed charge, and the layer was put at the interface by hand. The potentials have no explicit long-range electrostatics. PET-MAD's energies favour large dipoles more than r²SCAN's do, so it probably exaggerates differences between layers. The slab's free faces can set its gap. The melt's height is fixed by an assumed volume for each oxide, which the added thickness mostly repeats.", "note": "This is one small glass. Its step scatters from glass to glass by 0.6 to 1.2 V, depending on the layer, so only the mean of many is a prediction. A state's shares are as the DFT code divides it among the atoms, and another division would give other shares.", "zero_of_the_shifts": "The blank only adds HfO₂ to HfO₂, which should shift nothing, yet its vacuum step lies 0.21 ± 0.05 V from that of the stack with no layer, for an unknown cause. So the zero of these shifts is unsure by about that much, and those from the blank were mostly more negative than the measured ones.", "threshold_shift_of_all_cells_V": {"mean": -0.266, "standard_error": 0.083, "cells": 114, "mean_from_the_stack_with_no_layer": -0.044}, "r2SCAN": {"vacuum_step_hafnia_less_silica_eV": -0.615, "slab_gap_eV": 1.177, "highest_filled_state_shares": {"O": 0.94, "Si": 0.0, "Hf": 0.06, "Tc": 0.0, "Y": 0.0}, "lowest_empty_state_shares": {"O": 0.44, "Si": 0.01, "Hf": 0.02, "Tc": 0.52, "Y": 0.0}, "threshold_shift_V": -0.308, "largest_force_left_eV_per_angstrom": 0.203, "dopants": {"Tc": {"effective_coordination_number": 3.96, "oxygen_bond_angstrom": 1.747, "share_of_its_oxygens_on_Si": 0.22, "share_of_its_oxygens_on_Hf": 0.44}, "Y": {"effective_coordination_number": 4.11, "oxygen_bond_angstrom": 2.205, "share_of_its_oxygens_on_Si": 0.38, "share_of_its_oxygens_on_Hf": 0.62}}, "Si_O_Si_bridges": 45, "oxygens_on_one_Si": 6, "O_O_bonds": 0}, "structure_from_the_learned_potentials": {"cell_angstrom": [10.5, 10.5, 29.0], "elements": "O O Si Si Si O O O Si O O Si O O Si O Si O Si Si O O O O O Si O Si O O O O Si O Si Si O O Si O O O O Si O O O O O O Si O O Si O O O O O O Si O Si O Si Si O O O Si Si O O O O O O O Hf O O Hf O Hf O Hf Hf O Hf O Hf Hf O O Hf O O O Hf O O O O O O Hf O O Hf O O Hf O O Hf O Hf O Hf O Hf Hf Hf O Hf O Hf O O O Hf O O O O O O O O O Hf O O Hf O O Tc O O O O Y Tc O Y O O O", "tags": "11100011100110011011101000011110000000100010011110101111001111101011100022111121112122111221121122212221122111211111211112212211121212112211111211111111111111", "positions_angstrom": [[4.152, 9.245, 10.686], [9.454, 10.061, 11.195], [1.536, 6.83, 12.395], [5.177, 0.056, 7.005], [10.236, 8.836, 7.391], [8.065, 0.122, 8.704], [1.238, 5.223, 12.152], [1.411, 0.248, 10.701], [6.76, 1.366, 12.262], [1.141, 4.42, 7.785], [4.697, 5.555, 5.825], [0.861, 4.346, 10.805], [7.934, 2.058, 11.356], [2.021, 5.082, 5.42], [1.091, 3.98, 6.218], [3.065, 7.058, 11.851], [3.894, 8.429, 12.071], [6.965, 6.523, 6.968], [8.795, 9.666, 9.77], [5.0, 5.22, 9.62], [0.974, 5.654, 9.778], [5.476, 10.496, 8.568], [8.19, 6.545, 9.411], [4.266, 1.364, 6.606], [8.49, 2.088, 6.976], [3.159, 6.142, 5.95], [2.283, 10.496, 5.635], [4.845, 0.119, 10.093], [1.351, 7.057, 13.998], [1.654, 2.947, 10.27], [5.577, 6.753, 9.846], [9.384, 10.019, 6.595], [2.674, 8.983, 6.148], [4.204, 9.258, 6.726], [2.622, 1.268, 6.618], [8.585, 3.684, 6.632], [8.774, 4.814, 7.812], [2.877, 6.382, 7.538], [2.161, 1.421, 9.821], [6.706, 0.15, 6.399], [2.934, 7.616, 5.267], [1.292, 8.655, 6.98], [10.083, 0.244, 18.071], [8.154, 0.487, 7.126], [1.854, 2.555, 6.04], [7.471, 8.782, 10.138], [3.388, 5.049, 9.537], [7.841, 4.291, 12.564], [5.628, 4.347, 10.84], [9.471, 7.399, 7.198], [6.23, 4.174, 12.341], [7.084, 4.106, 6.041], [7.293, 6.817, 11.85], [8.914, 3.126, 12.116], [5.932, 0.508, 11.194], [5.245, 8.042, 12.837], [10.009, 3.853, 5.786], [5.543, 4.683, 8.188], [2.989, 9.312, 13.137], [0.761, 8.107, 11.626], [7.072, 7.239, 10.327], [5.652, 5.37, 13.309], [0.5, 9.74, 11.638], [2.164, 1.002, 8.178], [6.334, 6.886, 13.151], [2.068, 5.464, 8.601], [4.597, 3.812, 18.983], [3.742, 1.314, 10.14], [5.868, 2.667, 12.893], [8.352, 6.4, 7.831], [6.032, 5.204, 6.715], [10.206, 9.215, 8.972], [9.379, 3.41, 22.089], [1.873, 10.27, 21.47], [0.332, 2.065, 15.949], [7.392, 5.425, 16.551], [8.142, 1.757, 16.071], [5.377, 9.196, 19.085], [3.315, 8.67, 21.919], [2.271, 7.163, 17.893], [10.164, 5.281, 20.066], [8.622, 9.253, 18.48], [9.957, 8.754, 23.733], [5.845, 3.791, 20.652], [1.903, 1.675, 23.395], [3.084, 1.634, 21.732], [3.821, 8.672, 17.869], [4.985, 5.79, 20.874], [6.926, 7.506, 16.344], [4.132, 3.452, 21.885], [8.69, 1.491, 21.884], [0.622, 0.181, 19.824], [10.464, 8.704, 19.463], [6.814, 4.826, 22.629], [6.05, 10.496, 20.665], [2.629, 5.254, 16.315], [9.77, 7.104, 21.848], [7.216, 7.817, 23.66], [5.941, 6.69, 22.708], [2.26, 0.421, 15.246], [9.884, 10.245, 21.594], [1.508, 3.626, 21.595], [1.984, 8.722, 23.549], [6.92, 2.137, 21.149], [4.832, 2.36, 16.699], [0.63, 6.996, 23.308], [1.727, 6.886, 21.61], [7.374, 3.346, 18.027], [6.143, 7.394, 19.783], [2.27, 5.158, 19.711], [1.896, 5.101, 23.618], [3.777, 1.84, 18.24], [7.725, 7.202, 18.421], [9.945, 1.863, 20.13], [8.715, 1.864, 17.95], [7.637, 8.995, 20.247], [8.723, 5.314, 21.85], [7.535, 4.827, 20.027], [0.783, 3.56, 19.604], [2.041, 1.787, 19.849], [1.01, 7.006, 19.547], [3.027, 5.246, 21.909], [0.515, 3.458, 23.289], [2.407, 3.115, 14.743], [8.386, 8.613, 22.255], [9.899, 1.493, 23.577], [1.216, 6.712, 16.098], [9.948, 3.584, 18.071], [7.565, 0.523, 18.907], [7.383, 10.407, 22.253], [3.529, 5.269, 18.135], [9.92, 5.284, 23.63], [0.312, 4.765, 15.487], [5.4, 8.462, 21.471], [7.438, 6.914, 21.333], [0.529, 10.151, 13.232], [3.945, 6.837, 22.97], [4.311, 0.094, 22.157], [7.334, 0.516, 13.477], [3.051, 0.004, 17.903], [8.517, 5.147, 18.248], [4.914, 6.637, 18.293], [4.7, 1.416, 19.971], [0.691, 10.343, 23.183], [2.722, 8.355, 15.77], [7.181, 7.274, 14.423], [1.834, 9.441, 14.633], [10.385, 6.407, 17.649], [2.103, 3.226, 17.732], [9.628, 2.416, 13.356], [2.865, 8.304, 19.962], [9.185, 0.627, 14.458], [1.345, 3.446, 15.968], [9.871, 3.805, 11.003], [6.585, 3.297, 15.996], [8.154, 9.038, 16.583], [5.212, 8.395, 16.461], [0.332, 8.981, 15.475]]}, "structure_after_r2SCAN": {"cell_angstrom": [10.5, 10.5, 29.0], "elements": "O O Si Si Si O O O Si O O Si O O Si O Si O Si Si O O O O O Si O Si O O O O Si O Si Si O O Si O O O O Si O O O O O O Si O O Si O O O O O O Si O Si O Si Si O O O Si Si O O O O O O O Hf O O Hf O Hf O Hf Hf O Hf O Hf Hf O O Hf O O O Hf O O O O O O Hf O O Hf O O Hf O O Hf O Hf O Hf O Hf Hf Hf O Hf O Hf O O O Hf O O O O O O O O O Hf O O Hf O O Tc O O O O Y Tc O Y O O O", "tags": "11100011100110011011101000011110000000100010011110101111001111101011100022111121112122111221121122212221122111211111211112212211121212112211111211111111111111", "positions_angstrom": [[4.164, 9.229, 10.401], [9.438, 10.168, 11.177], [1.501, 6.957, 12.212], [5.177, 0.056, 7.005], [10.236, 8.836, 7.391], [8.065, 0.122, 8.704], [1.144, 5.344, 12.118], [1.383, 0.335, 10.65], [6.673, 1.447, 12.215], [1.141, 4.42, 7.785], [4.697, 5.555, 5.825], [0.775, 4.426, 10.782], [7.814, 2.172, 11.272], [2.021, 5.082, 5.42], [1.091, 3.98, 6.218], [2.994, 7.119, 11.57], [3.869, 8.456, 11.778], [6.965, 6.523, 6.968], [8.802, 9.681, 9.77], [5.0, 5.261, 9.603], [0.955, 5.715, 9.74], [5.476, 10.496, 8.568], [8.197, 6.557, 9.405], [4.266, 1.364, 6.606], [8.49, 2.088, 6.976], [3.159, 6.142, 5.95], [2.283, 10.496, 5.635], [4.817, 0.179, 10.042], [1.494, 7.391, 13.776], [1.579, 3.016, 10.264], [5.573, 6.803, 9.779], [9.384, 10.019, 6.595], [2.674, 8.983, 6.148], [4.204, 9.258, 6.726], [2.622, 1.268, 6.618], [8.585, 3.684, 6.632], [8.774, 4.814, 7.812], [2.877, 6.382, 7.538], [2.143, 1.501, 9.797], [6.706, 0.15, 6.399], [2.934, 7.616, 5.267], [1.292, 8.655, 6.98], [10.772, 0.826, 17.636], [8.154, 0.487, 7.126], [1.854, 2.555, 6.04], [7.498, 8.792, 10.183], [3.389, 5.049, 9.536], [7.812, 4.206, 12.777], [5.67, 4.468, 10.856], [9.471, 7.399, 7.198], [6.199, 4.216, 12.369], [7.084, 4.106, 6.041], [7.266, 6.755, 11.805], [8.886, 3.146, 12.038], [5.867, 0.492, 11.207], [5.153, 8.023, 12.631], [10.009, 3.853, 5.786], [5.543, 4.683, 8.188], [3.017, 9.554, 12.66], [0.681, 8.194, 11.462], [7.068, 7.252, 10.296], [5.693, 5.432, 13.374], [0.491, 9.824, 11.571], [2.164, 1.002, 8.178], [6.285, 6.965, 13.072], [2.068, 5.464, 8.601], [5.29, 4.463, 18.507], [3.727, 1.39, 10.126], [5.731, 2.712, 12.782], [8.352, 6.4, 7.831], [6.032, 5.204, 6.715], [10.206, 9.215, 8.972], [10.176, 4.056, 21.685], [2.67, 10.916, 21.066], [1.007, 2.621, 15.729], [7.937, 6.004, 16.245], [8.756, 2.278, 15.77], [6.079, 9.872, 18.716], [4.113, 9.317, 21.515], [2.936, 7.826, 17.482], [10.959, 5.903, 19.769], [9.346, 9.86, 18.05], [10.755, 9.4, 23.33], [6.603, 4.378, 20.183], [2.701, 2.322, 22.991], [3.882, 2.28, 21.328], [4.417, 9.403, 17.642], [5.755, 6.44, 20.409], [7.237, 8.134, 16.133], [4.93, 4.098, 21.481], [9.488, 2.137, 21.481], [1.536, 0.78, 19.27], [11.243, 9.331, 19.044], [7.612, 5.473, 22.226], [6.854, 11.159, 20.272], [3.252, 5.783, 15.992], [10.567, 7.75, 21.444], [8.014, 8.463, 23.256], [6.738, 7.337, 22.305], [2.671, 0.77, 14.767], [10.681, 10.892, 21.19], [2.306, 4.272, 21.192], [2.782, 9.368, 23.145], [7.715, 2.781, 20.73], [5.483, 2.793, 16.327], [1.428, 7.643, 22.905], [2.524, 7.532, 21.206], [8.04, 3.908, 17.695], [6.873, 8.037, 19.412], [3.025, 5.819, 19.289], [2.694, 5.747, 23.214], [4.457, 2.492, 17.91], [8.398, 7.852, 18.009], [10.77, 2.464, 19.674], [9.456, 2.496, 17.601], [8.4, 9.619, 19.826], [9.521, 5.96, 21.446], [8.281, 5.467, 19.626], [1.5, 4.176, 19.245], [2.845, 2.507, 19.525], [1.692, 7.588, 19.218], [3.825, 5.893, 21.506], [1.313, 4.105, 22.886], [3.007, 3.653, 14.374], [9.184, 9.26, 21.851], [10.697, 2.14, 23.173], [1.733, 7.177, 15.811], [10.628, 4.247, 17.722], [8.315, 1.131, 18.534], [8.181, 11.053, 21.849], [4.252, 5.971, 17.724], [10.717, 5.931, 23.226], [0.886, 5.266, 15.225], [6.198, 9.108, 21.068], [8.223, 7.562, 20.916], [0.586, 10.186, 13.179], [4.743, 7.483, 22.566], [5.109, 0.741, 21.753], [7.319, 0.67, 13.44], [3.371, 0.635, 17.856], [9.151, 5.77, 17.825], [5.722, 7.334, 17.735], [5.507, 2.127, 19.58], [1.489, 10.99, 22.779], [3.365, 8.659, 15.084], [7.106, 7.573, 14.27], [2.198, 9.731, 14.344], [10.996, 6.971, 17.392], [2.789, 3.785, 17.392], [9.774, 2.361, 13.087], [3.689, 8.872, 19.586], [9.207, 0.67, 14.333], [2.0, 3.987, 15.648], [9.743, 3.97, 10.93], [7.223, 3.84, 15.664], [8.627, 9.637, 16.145], [5.664, 9.312, 16.122], [0.956, 9.25, 15.553]]}, "run_times": ["melt and quench of 2 cells with the learned potential PET-MAD, 64 runs (158 atoms): 2,080 to 5,128 s each on 4 vCPUs (AMD EPYC, Intel Xeon).", "r²SCAN relaxation, 128 runs (158 atoms): 125 to 677 s each on 16 vCPUs (AMD EPYC, Intel Xeon).", "HSE06 single point, 3 runs (158 atoms): 720 to 1,061 s each on 16 vCPUs (AMD EPYC)."]}